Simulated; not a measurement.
{"formula": "BaMnSi", "space_group": "Cmcm", "property": "relaxed structure and formation energy", "method": {"name": "r²SCAN+rVV10", "program": "dft", "known_error": "On layered crystals in our tests, it missed measured formation enthalpies by 0.08 eV per atom and volumes by 1.9% on average. Its competing phases and elements may have used any of our builds. Put on one zero, their energies agreed within 0.13 meV per atom in nine of ten, but about one magnetic run in fifty ended in another state."}, "notes": ["A learned potential took the relaxation's first steps, and DFT finished it. No distortion of lower symmetry was looked for, except any that an order of spins or orbitals brings, so the crystal may be unstable against one.", "The hull is built from a list of measured and predicted phases of these elements, in the same method. Most of those were relaxed by a learned potential and then loosely by DFT, which in a few left the potential's cell as it was.", "In our tests the cohesive energies of 22 transition metals missed by 0.4 eV per atom on average, and a compound carries its elements' errors in proportion.", "The states at the Fermi level are averaged over about 0.1 eV.", "r²SCAN+rVV10 can give a metal moments that are too large, or that the real one lacks, and can choose the wrong order.", "r²SCAN's large moments on Mn made several metals' volumes over 5% too large in our tests."], "structure": {"cell": {"a": 4.262, "b": 19.686, "c": 4.29}, "sites": [["Ba", "4c", 0, 0.1096, 0.25], ["Mn", "4c", 0, 0.7498, 0.25], ["Si", "4c", 0, 0.3171, 0.25]], "relaxed_in": "r²SCAN+rVV10", "before_relaxation": {"source": "a calculated one from the Alexandria database", "space_group": "Cmcm", "cell": {"a": 4.008, "b": 20.793, "c": 4.044}, "sites": [["Ba", "4c", 0, 0.1043, 0.25], ["Mn", "4c", 0, 0.7495, 0.25], ["Si", "4c", 0, 0.311, 0.25]]}}, "values": {"formation_energy_eV_per_atom": -0.399, "energy_above_hull_meV_per_atom": 34, "cohesive_energy_eV_per_atom": 3.9, "band_gap_eV": 0.0, "states_at_fermi_level_per_eV_per_atom": 0.33, "unenhanced_sommerfeld_coefficient_mJ_per_K2_per_mol_of_atoms": 0.77, "density_g_per_cm3": 4.07, "volume_Å3_per_atom": 30.0, "magnetic_order": "antiferromagnetic", "kind_of_order_is_decided_in_this_method": true, "net_moment_μB_per_formula_unit": 0.0, "dimensions_of_bonding": 2, "is_polar": false, "nearest_neighbours_Å": {"Mn–Si": 2.51, "Ba–Si": 3.35}, "neighbours": {"Ba": "4 Si at 3.35 Å, 4 Mn (2 at 3.49 and 2 at 3.50 Å) and 4 Ba (2 at 4.26 and 2 at 4.29 Å) [1 more Si at 4.09 Å]", "Mn": "4 Si (2 at 2.51 and 2 at 2.52 Å), 4 Mn at 3.02 Å and 4 Ba (2 at 3.49 and 2 at 3.50 Å)", "Si": "4 Mn (2 at 2.51 and 2 at 2.52 Å) and 4 Ba at 3.35 Å"}, "lowest_mixture_of_other_formulas": [{"formula": "Ba3Si2", "space_group": "P4_32_12", "share_of_atoms": 0.556, "formation_energy_eV_per_atom": -0.518, "structure_is_by_analogy": true}, {"formula": "Mn3Si", "space_group": "I4/mmm", "share_of_atoms": 0.444, "formation_energy_eV_per_atom": -0.315, "structure_is_from": "our own calculations"}], "energy_above_that_mixture_meV_per_atom": 29}, "notes_on_the_results": {"notes": ["The strongest bonds, judged by their lengths, form layers, and the shortest contact between those is Ba–Ba at 4.82 Å.", "The formation energy is relative to bcc Ba, antiferromagnetic δ-Mn (lower in r²SCAN+rVV10 than its usual form) and diamond Si.", "The crystal lies 34 meV per atom above another structure of this formula, one from our own calculations in space group P4/nmm. That structure has a formation energy of −0.433 eV per atom and 25.5 Å³ per atom, and is listed with 6 atoms in its primitive cell. On its own mesh of k-points, that structure's gap is zero in r²SCAN+rVV10."]}, "run_times": {"relaxation_and_ground_state": ["The learned potential PET-OMat, first guess at the structure, which DFT may not use (6 atoms): 12 s on 4 vCPUs (AMD EPYC).", "r²SCAN+rVV10 single point, 4 runs (6 atoms, spin-polarised): from 10 s (60 k-points) to 59 s (270 k-points, light settings) on 4 vCPUs (Intel Xeon), summing to 1.7 min.", "r²SCAN+rVV10 single point, 6 runs (12 atoms, 120 k-points, spin-polarised, light settings): 8 to 30 s each on 16 vCPUs, summing to 90 s.", "r²SCAN+rVV10 relaxation, 6 runs (spin-polarised): from 19 s (12 atoms, 280 k-points, 2 steps) to 52 s (6 atoms, 560 k-points, 7 steps) on 16 vCPUs (Intel Xeon), summing to 3.6 min.", "r²SCAN+rVV10 single point with band energies (6 atoms, 560 k-points, bands at 236 k-points, spin-polarised): 32 s on 16 vCPUs (Intel Xeon).", "Together these used 97 vCPU-minutes."]}}